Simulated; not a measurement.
{"formula": "NdScO3", "space_group": "Pnma", "property": "relaxed structure and ground state", "method": {"name": "optB86b-vdW", "program": "VASP 6.6.1", "in_general": "The crystal is relaxed with density functional theory in VASP, a plane-wave PAW code, using optB86b-vdW, a nonlocal van der Waals functional, with spin. DFT starts from a learned potential's guess (PET-MAD or PET-OMat) where that lies near the starting structure, and from the starting structure too where the guess goes far. A few collinear magnetic orders are tried wherever a moment survives, and the relaxation keeps the starting symmetry unless such an order lowers it. All this is at 0 K, for perfectly ordered crystals, without zero-point energy, spin–orbit coupling or a Hubbard U. VASP gives the energies, forces and stresses, and our own optimiser moves the atoms and the cell, with the stress corrected for the finite cutoff.", "caveats": ["Holding 4f in the core can leave false steps in formation energy against La and Lu, which keep it in the valence. We haven't measured them in optB86b-vdW. A frozen 4f shell overstates the lanthanides' contraction. In our r²SCAN tests against measured cells, insulators' volumes were typically 2% too large with Pr or Nd and 1 to 2% too small with Dy to Tm, against 0.5% too large with Y, La or Lu.", "Our PAW files hold the 4f electrons of Nd in the core, as those of a trivalent ion, so its 4f moments and levels are left out unless a method treats that shell by name."]}, "notes": ["Nd is calculated as trivalent, with its 4f electrons held in the core, so their moment and levels are left out.", "Holding 4f in the core can leave false steps in formation energy against La and Lu, which keep it in the valence. We haven't measured them in optB86b-vdW. A frozen 4f shell overstates the lanthanides' contraction. In our r²SCAN tests against measured cells, insulators' volumes were typically 2% too large with Pr or Nd and 1 to 2% too small with Dy to Tm, against 0.5% too large with Y, La or Lu."], "values": {"volume_Å3_per_atom": 12.94, "density_g_per_cm3": 6.09, "formation_energy_eV_per_atom": -3.704, "band_gap_eV": 4.37, "least_direct_gap_eV": 4.37, "magnetic_order_without_4f_moments": "none"}, "structure": {"cell": {"a": 5.799, "b": 8.007, "c": 5.573}, "sites": [["Nd", "4c", 0.0569, 0.25, 0.4845], ["Sc", "4a", 0, 0, 0], ["O", "4c", 0.4605, 0.25, 0.6084], ["O", "8d", 0.1998, 0.5571, 0.6984]], "relaxed_in": "optB86b-vdW", "starting_structure": "a measured one from the Crystallography Open Database", "before_relaxation": {"space_group": "Pnma", "cell": {"a": 5.777, "b": 8.007, "c": 5.581}, "sites": [["Nd", "4c", 0.0526, 0.25, 0.4872], ["Sc", "4a", 0, 0, 0], ["O", "4c", 0.4573, 0.25, 0.6056], ["O", "8d", 0.1961, 0.5573, 0.6983]]}}, "measured": ["Measured at an unlisted temperature: a = 5.777 Å, b = 8.007 Å and c = 5.581 Å (Liferovich and Mitchell, Journal of Solid State Chemistry 177, 2188, 2004; COD 1532827). The relaxed volume is 0.2% larger. In the measured cell, the relaxed fractional coordinates put every atom within 0.03 Å of its measured place."], "notes_on_the_results": {"notes": ["Relaxed NdScO₃: space group Pnma, 20 atoms in the primitive cell, 12.94 Å³ per atom, 6.09 g/cm³", "Neighbours: Nd has 8 O at 2.34 to 2.86 Å [1 more O at 3.35 Å]. Sc has 6 O (2 at 2.09, 2 at 2.10 and 2 at 2.11 Å) [ScO₆ octahedron]. O1 has 2 Sc at 2.10 Å (144° apart) and 2 Nd at 2.34 and 2.44 Å. O2 has 2 Sc at 2.09 and 2.11 Å (146° apart) and 3 Nd (1 at 2.37, 1 at 2.63 and 1 at 2.86 Å). The shortest Nd–Sc distance is 3.26 Å and Nd–Nd 3.90 Å.", "Formation energy: −3.704 eV per atom, from double hcp Nd (space group P6_3/mmc), hcp Sc (space group P6_3/mmc) and O₂ molecules.", "Magnetism: no moments survive from a start with parallel spins. Nd's 4f moment is left out, since its 4f electrons are held in the core.", "Band gap (optB86b-vdW): 4.37 eV, direct, at Γ."]}, "run_times": {"this_calculation": ["The learned potential PET-OMat, first guess at the structure, which DFT may not use (20 atoms): 8 s on 4 vCPUs (AMD EPYC).", "VASP, optB86b-vdW single point, 2 runs (20 atoms): 57 s (24 k-points, spin-polarised, light settings) and 2.0 min (90 k-points) on 32 vCPUs (AMD EPYC).", "The learned potential PET-OMat, finite-difference Hessian to precondition DFT's relaxation (20 atoms): 12 s on 4 vCPUs (AMD EPYC).", "VASP, optB86b-vdW relaxation (20 atoms, 24 k-points, 3 steps): 2.8 min on 32 vCPUs (AMD EPYC).", "VASP, optB86b-vdW single point with band energies (20 atoms, 36 k-points, bands at 76 k-points): 4.3 min on 32 vCPUs (AMD EPYC).", "Together these used 5.4 vCPU-hours."]}}